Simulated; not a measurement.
{"formula": "Ta6Nb2Au", "space_group": "C2/m", "property": "optical response and colour of a metal", "method": {"name": "r²SCAN", "program": "dft", "known_error": "In our tests on 21 metals, its reflectance near 633 nm missed the measured one by 4 percentage points in the median, but by 19 to 28 in copper, TiN and AuAl₂, and in an earlier test by 38 in VN."}, "notes": ["The spectrum is that of independent particles, without local fields or spin–orbit coupling. The free electrons' damping isn't calculated, but taken as 0.1 eV. The transitions between bands are smeared by 0.1 eV, and their lifetimes, which would smooth peaks and dips, are left out.", "A reflectance is a flat surface's at normal incidence, and the colour is that of its mirror reflection in daylight. They and ε are means over polarisations. The film is free-standing and has that mean ε, and the sunlight is AM1.5G. The sphere is far smaller than the wavelength, and a value for a range is a mean over photon energy.", "The lowest plasmon is taken as the first energy at which ε₁ rises through zero with an ε₂ under 2, or under 5 if that zero is sharp. The strongest peak of energy loss can lie far higher. Over 8 eV ε₁ often grazes zero, so the plasmon can be many eV wide, and another zero could have counted. Its energy hasn't been tested against measurement."], "values": {"unscreened_plasma_energy_of_free_electrons_eV": 3.59, "least_unscreened_plasma_energy_over_polarisations_eV": 3.34, "polarisation_of_plasmon_and_onset": "in the direction in which the crystal conducts best", "lowest_plasmon_eV": 21.33, "interband_onset_eV": null, "reflectance_percent": {"450 nm": 53, "550 nm": 62, "633 nm": 66, "650 nm": 67}, "permittivity_at_633_nm": {"ε1": -11, "ε2": 25}, "interband_ε2": {"0.5 eV": 132, "0.75 eV": 92, "1 eV": 66, "1.25 eV": 49, "1.5 eV": 40, "2 eV": 24, "3 eV": 15, "5 eV": 15}, "plasmonic_quality_−ε1/ε2_at_633_nm": 0.43, "colour_CIELAB": {"L*": 83, "a*": 1, "b*": 8, "C*": 8}, "sunlight_absorbed_by_an_opaque_piece_percent": 33, "daylight_through_a_10_nm_film_percent": 20, "width_of_hyperbolic_range_eV": 0.0, "absorption_of_a_small_sphere_in_water_um2_per_um3": {"400 to 700 nm": 15, "700 to 1350 nm": 3.1}, "mean_interband_ε2_from_800_to_2500_nm": 71}, "structure": {"cell": {"a": 13.487, "b": 4.673, "c": 5.465, "beta": 110.93}, "sites": [["Ta", "4i", 0.2256, 0, 0.1108], ["Ta", "4i", 0.335, 0, 0.6657], ["Ta", "4i", 0.4433, 0, 0.2313], ["Nb", "4i", 0.1135, 0, 0.5593], ["Au", "2a", 0, 0, 0]], "relaxed_in": "r²SCAN", "starting_structure": "a calculated one from the Alexandria database"}, "ground_state": {"method": "r²SCAN", "program": "dft", "energy_above_hull_meV_per_atom": 46, "magnetic_order": "none"}, "notes_on_the_results": {"notes": ["The free electrons' plasma energy is 3.59 eV (3.9 at 33° from c, 3.5 along b and 3.3 at 54° from a). The plasmon is given for light polarised in the direction in which the crystal conducts best. That polarisation's ε₁ first rises through zero at 3.98 eV, but with an ε₂ of 12 that is too damped to count as a plasmon. The lowest zero that is sharp, or has little loss, is the plasmon at 21.33 eV.", "For light polarised in the direction in which the crystal conducts best, the ε₂ of the transitions between bands is already over 1 at 0.3 eV, the lowest energy that is looked at, so no onset is given. A clear window, in which it stays under 1 just above the plasmon, is looked for only where the plasmon lies under 5 eV.", "At 633 nm, depending on the polarisation, the reflectance runs from 65 to 69%, a contrast of 4 points.", "The absorption of a small sphere of it in water has no strong, clear peak between 0.5 and 5 eV, but rises to 34 μm² per μm³ by 5 eV. The sphere's plasmon needs ε₁ near −3.5 and a small ε₂.", "From 2.88 eV to 3.99 eV, ε₁ is negative for one polarisation and positive for another, and that is the widest of several such stretches. But to count as hyperbolic it has to be larger in size than ε₂ in both, and no such range is 0.05 eV wide. Within that stretch it comes nearest at 3.44 eV, where ε is −2.6 + 15i at 7° from a and 2.0 + 14i along b."]}, "run_times": {"this_property": ["r²SCAN single point with independent-particle optics (9 atoms, 384 k-points, 151 bands, k·p interpolation between the k-points): 2.7 min on 4 vCPUs (AMD EPYC)."]}}